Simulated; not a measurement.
{"property": "formation energy and charge levels of a defect in a 2D semiconductor or insulator", "host": "monolayer WS₂ (2H)", "formula": "WS2", "defect": "the atoms of CH₃ on a site of S", "symbol": "CH₃_S", "series": ["Groups on a site of S, in monolayer WS₂, with what is put in changing", "Monolayers with CH₃ on the site of an anion, with the host changing"], "method": "Plane-wave PAW DFT in our DFT code, on a free-standing monolayer that repeats only in its plane, with no symmetry and no vibrations. r²SCAN+rVV10 made 79 rough relaxations in a cell of 48 sites at one k-point, from different sites, remade bonds, random moves and net spins, and from the lowest neutral shapes among 120 relaxations in the learned potential PET-MAD and in another. r²SCAN+rVV10 relaxed the lowest few at each charge in the main cell of 108 sites at Γ, and HSE06, which has no dispersion here, relaxed the lowest few of those, and each charge's shape at the next. r²SCAN+rVV10 also tried HSE06's lowest. rev-vdW-DF2 relaxed only r²SCAN+rVV10's lowest, or failing that HSE06's. Each of these three functionals has its own lattice, which is held. Forces were brought under 0.025 eV/Å. The charges from −2 to +2 were tried. The screened hybrid is a single point on HSE06's structure. It is r²SCAN with a share of exact exchange that follows the sheet's calculated screening, from 7% at short range to 100% at long range. Spin–orbit coupling is only in the values that name it, which are single points with any moment along the normal. Each listed charge's lowest state in the main cell was tested by our DFT code's search for lower electronic states. A charged cell is corrected to a lone defect by our own form of the dielectric-slab correction (after Komsa and others, Phys. Rev. X 4, 031044), with r²SCAN+rVV10's static polarisabilities and the far atoms' potentials.", "lab_check_and_known_error": "This kind missed its lab check for levels, sites and ionisation energies, and passed it for the type of doping. The levels were measured by tunnelling in Mo and W dichalcogenides on substrates, while these sheets are free, and are themselves uncertain by 0.1 to 0.35 eV. With spin–orbit shifts added, HSE06's one-electron levels missed 21 measured depths by 0.30 eV on average (14% of the gap, against a mark of 10%), mostly by being shallower, and ordered 87% of clearly different pairs rightly. Its charge transition levels missed 12 by 0.29 eV (15%), the screened hybrid's by 0.27 (14%), and both ordered only 55% rightly. HSE06 had the measured type of doping in 24 of 26 cases, and the site, shape or spin in 10 of 14, some of them measured on thicker crystals, and two hosts' ionisation energies missed by 3% on average. Before doubtful measurements were set aside those were 25 of 29, 10 of 15 and, for three hosts, 6%. No formation energy was checked against a measurement. In r²SCAN+rVV10, and mostly in Mo and W dichalcogenides, a cell about twice as large moved formation energies and levels by 0.02 eV on average (under 1% of the mean energy or gap), though a shallow carrier's can move by 0.2. In that functional VASP repeated 49 formation energies to 0.02 eV on average (0.7% of their mean size), and 99 levels to under 0.01 eV (0.3% of the gap). In 59 cases from across this kind, a search with three times the starts found an HSE06 state that was over 0.1 eV lower (4% of a typical gap) at 10 of 195 charges, by up to 0.85 eV, though at none in a Mo or W dichalcogenide.", "definitions": "A defect counts as named while its guests stay near their sites and no other atom leaves its own by most of a bond. Other defects of the same atoms, such as swaps, weren't searched in full. Charge transition levels are thermodynamic, between the lowest shapes and spins found at each charge, and include the weakly screened energy of charging a sheet in vacuum. Of the band gaps, only the screened hybrid's and G₀W₀'s have that energy too, so a level just beyond another method's edge (a negative depth) can be inside a free sheet's gap. The screened hybrid's depths can be a few tenths of an eV too large, as its gap is mostly wider than G₀W₀'s and lacks spin–orbit coupling. A substrate or a dielectric would narrow the gap, and make donors and acceptors shallower. A carrier spreads over the cell if its mean weight on the outer half of the atoms is over 60% of that on all. A charge that is only such a carrier isn't counted, and a method that doesn't hold a charge has no value for its levels. A defect that is positive at mid-gap acts as a donor, and one that is negative as an acceptor, while a neutral one may still be a deep trap. There two charges are given where a level lies within 0.1 eV, and a neutral defect's spread carrier counts as given up. The screening length is 2π times the in-plane polarisability. One-electron levels are Kohn–Sham eigenvalues above that method's valence band, aligned by the far atoms with no charge correction. They're among the ten bands on either side of the last filled one, less those that spread over the cell. Without spin or spin–orbit coupling each holds two electrons. HSE06's solid reservoirs have r²SCAN+rVV10's cells, which are scaled to its own minimum unless they hold layers, chains or molecules. In a limit that is rich in one of the host's elements, the monolayer sets the other's, and no further compound is considered. A method in which the monolayer is unstable against its elements has no such limits. Heights count from the bent sheet, and nearest atoms are in Å from the defect's middle, with z along the normal. Moments are Hirshfeld's. A small v is a vacancy.", "notes": ["In HSE06 and r²SCAN+rVV10 neutral CH₃_S is metastable, since the same atoms are lower as another defect, which is described at the end. No barrier between them was calculated, and no other neutral value is of that form.", "At the charge +2, r²SCAN+rVV10 didn't hold a further hole at the defect.", "In r²SCAN+rVV10 the level to the charge -2 lies well inside the conduction band, and isn't listed."], "host_values": {"lattice_constants_Å": {"HSE06": [3.159], "r²SCAN+rVV10": [3.17], "rev-vdW-DF2": [3.173]}, "bonds_in_HSE06_Å": {"W–S": [2.4]}, "band_gap_eV": {"HSE06": 2.36, "screened hybrid": 2.93, "r²SCAN+rVV10": 1.97, "rev-vdW-DF2": 1.86, "r²SCAN+rVV10 with spin–orbit coupling": 1.71, "G₀W₀ from r²SCAN, on HSE06's structure": 2.7}, "valence_band_from_the_vacuum_eV": {"HSE06": -6.11, "screened hybrid": -6.43, "r²SCAN+rVV10": -5.95, "rev-vdW-DF2": -5.93, "r²SCAN+rVV10 with spin–orbit coupling": -5.72}, "static_screening_length_in_r²SCAN+rVV10_Å": 37.7, "formation_energy_eV_per_formula_unit": {"HSE06": -2.74, "r²SCAN+rVV10": -2.55, "rev-vdW-DF2": -2.49}}, "formation_energy_when_neutral_eV": {"caution": "Some of these results are doubtful; see the notes after them.", "from graphite, H₂ gas and α-S": {"HSE06": 3.37, "r²SCAN+rVV10": 3.31, "rev-vdW-DF2": 3.39}, "on the two limits": "They are lower bounds, since a guest's own compounds with the host's elements may form first, which can raise them by several eV.", "W-rich, with C from graphite and H from H₂ gas": {"HSE06": 2.0, "r²SCAN+rVV10": 2.04, "rev-vdW-DF2": 2.15}, "S-rich, with C from graphite and H from H₂ gas": {"HSE06": 3.37, "r²SCAN+rVV10": 3.31, "rev-vdW-DF2": 3.39}, "notes_on_the_results": {"caution": ["At the charge 0 the same atoms were 0.7 eV lower as another defect, in HSE06, which isn't counted."]}}, "charge_with_the_Fermi_level_at_mid_gap": {"HSE06": "+1 or 0", "screened hybrid": "+1 or 0", "r²SCAN+rVV10": "+1 or 0", "rev-vdW-DF2": "+1 or 0"}, "charges_stable_within_the_gap": {"HSE06": [1, 0, -1], "screened hybrid": [1, 0, -1]}, "charge_transition_levels": [{"transition": "(+1/0)", "caution": "Some of these results are doubtful; see the notes after them.", "from_the_vacuum_eV": {"HSE06": -4.85, "screened hybrid": -4.89, "r²SCAN+rVV10": -4.89, "rev-vdW-DF2": -4.93, "r²SCAN+rVV10 with spin–orbit coupling": -4.9}, "above_the_valence_band_eV": {"HSE06": 1.26, "screened hybrid": 1.54, "r²SCAN+rVV10": 1.06, "rev-vdW-DF2": 1.0, "r²SCAN+rVV10 with spin–orbit coupling": 0.82}, "below_the_conduction_band_eV": {"HSE06": 1.1, "screened hybrid": 1.39, "r²SCAN+rVV10": 0.92, "rev-vdW-DF2": 0.87, "r²SCAN+rVV10 with spin–orbit coupling": 0.89}, "notes_on_the_results": {"caution": ["At the charge 0 the same atoms were 0.7 eV lower as another defect, in HSE06, which isn't counted."]}}, {"transition": "(0/-1)", "caution": "Some of these results are doubtful; see the notes after them.", "from_the_vacuum_eV": {"HSE06": -3.96, "screened hybrid": -4.0, "r²SCAN+rVV10": -4.04, "rev-vdW-DF2": -4.25, "r²SCAN+rVV10 with spin–orbit coupling": -4.05}, "above_the_valence_band_eV": {"HSE06": 2.15, "screened hybrid": 2.43, "r²SCAN+rVV10": 1.91, "rev-vdW-DF2": 1.68, "r²SCAN+rVV10 with spin–orbit coupling": 1.67}, "below_the_conduction_band_eV": {"HSE06": 0.21, "screened hybrid": 0.49, "r²SCAN+rVV10": 0.06, "rev-vdW-DF2": 0.18, "r²SCAN+rVV10 with spin–orbit coupling": 0.04}, "notes_on_the_results": {"caution": ["At the charge 0 the same atoms were 0.7 eV lower as another defect, in HSE06, which isn't counted."]}}], "agreement_of_the_methods": "HSE06, r²SCAN+rVV10 and rev-vdW-DF2 agree on the sign of the formation energy from the elements, and span 0.08 eV, or 2% of the largest. HSE06, screened hybrid, r²SCAN+rVV10 and rev-vdW-DF2 agree on its charge at mid-gap, though a level lies close to there. From the vacuum, the 4 functionals' (+1/0) levels span 0.08 eV, or 3% of HSE06's gap. From the vacuum, the 4 functionals' (0/-1) levels span 0.29 eV, or 12% of HSE06's gap.", "states": [{"charge": 1, "method": "HSE06", "net_spin_μB": 0, "structure": "One C lies 0.08 Å inwards from a site of S, with 3 H at 1.11 Å and 3 W at 2.32 Å. One H lies 0.44 Å outwards and 0.98 Å sideways from a site of S, with 1 C at 1.11 Å and 1 W at 2.14 Å. One H lies 0.44 Å outwards and 0.98 Å sideways from a site of S, with 1 C at 1.11 Å and 1 W at 2.14 Å. One H lies 0.45 Å outwards and 0.97 Å sideways from a site of S, with 1 C at 1.11 Å and 1 W at 2.15 Å.", "Bader_charges_e": ["C -0.78", "H +0.11", "H +0.10", "H +0.11"], "one_electron_levels_in_the_gap_eV": {"HSE06": ["2.34 (×2): empty, 56% on W, 36% on S, 5% on H"], "r²SCAN+rVV10 with spin–orbit coupling": ["1.51 (×2): empty"]}, "charge_correction_eV": 0.81, "nearest_atoms": ["C 0.00 0.00 1.51", "H -0.85 0.49 2.03", "H 0.00 -0.98 2.03", "H 0.85 0.49 2.04", "W 0.00 -1.80 0.05", "W -1.56 0.91 0.05", "W 1.57 0.90 0.05", "S -1.59 -2.75 1.59", "S -3.18 -0.01 1.59", "S -1.58 2.76 1.59", "S 1.60 -2.75 1.59", "S 3.19 0.00 1.59", "S 1.59 2.76 1.59", "S 0.00 0.00 -1.51"]}, {"charge": 0, "method": "HSE06", "net_spin_μB": 1, "structure": "One C lies 0.20 Å outwards and 0.36 Å sideways from a site of S, with 3 H at 1.09 (×2) and 1.13 Å and 2 W at 2.27 and 2.45 Å. From it, that site's other neighbours are 1 W at 2.93 Å. One H lies 1.00 Å outwards and 1.09 Å sideways from a site of S, with 1 C at 1.09 Å. One H lies 0.27 Å outwards and 0.95 Å sideways from a site of S, with 1 C at 1.13 Å and 1 W at 2.04 Å. One H lies 0.59 Å outwards and 0.82 Å sideways from a site of S, with 1 C at 1.09 Å.", "largest_moments_μB": ["W 0.66"], "Bader_charges_e": ["C -0.52", "H +0.04", "H -0.01", "H +0.06"], "one_electron_levels_in_the_gap_eV": {"HSE06": ["0.68: up, filled, 61% on W, 28% on S, 8% on H", "2.16: down, empty, 59% on W, 32% on S, 7% on H"], "r²SCAN+rVV10 with spin–orbit coupling": ["0.61: filled", "1.46: empty"]}, "nearest_atoms": ["C -0.18 0.07 1.79", "H -0.86 -0.23 2.59", "H 0.61 -0.73 1.85", "H 0.43 0.89 2.17", "W 0.16 -1.67 0.10", "S 1.79 -2.63 1.60", "W -1.40 0.97 0.09", "S -3.05 0.11 1.59", "S 1.78 2.83 1.52", "W 1.82 1.06 -0.11", "S -1.43 -2.64 1.61", "S -1.39 2.85 1.59", "S 3.31 0.14 1.52", "S 0.16 0.11 -1.50", "W 3.32 -1.70 0.00", "W 0.18 3.75 0.01", "W -3.00 -1.71 0.04"]}, {"charge": -1, "method": "HSE06", "net_spin_μB": 0, "structure": "One C lies 0.34 Å outwards and 0.48 Å sideways from a site of S, with 3 H at 1.09 (×2) and 1.11 Å and 2 W at 2.29 and 2.47 Å. From it, that site's other neighbours are 1 W at 3.11 Å. One H lies 0.40 Å outwards and 0.89 Å sideways from a site of S, with 1 C at 1.11 Å and 1 W at 2.09 Å. One H lies 1.12 Å outwards and 1.22 Å sideways from a site of S, with 1 C at 1.09 Å. One H lies 0.68 Å outwards and 0.80 Å sideways from a site of S, with 1 C at 1.09 Å.", "Bader_charges_e": ["C -0.46", "H -0.01", "H +0.00", "H +0.05"], "one_electron_levels_in_the_gap_eV": {"HSE06": ["1.31: filled, 61% on W, 29% on S, 7% on H"], "r²SCAN+rVV10 with spin–orbit coupling": ["1.06 (×2): filled"]}, "charge_correction_eV": 0.77, "nearest_atoms": ["C -0.05 -0.18 1.92", "H -0.28 0.91 1.98", "H -0.66 -0.62 2.72", "H 0.99 -0.11 2.25", "W -1.23 1.04 0.13", "W 0.18 -1.57 0.12", "S -1.28 2.96 1.59", "S -1.38 -2.61 1.61", "S 3.34 0.26 1.49", "W 1.83 1.17 -0.16", "S 1.83 -2.52 1.60", "S -2.93 0.18 1.62", "S 1.83 2.89 1.50", "S 0.22 0.16 -1.54", "W 0.28 3.84 -0.03", "W 3.39 -1.60 0.00", "W -2.93 -1.65 0.06"], "next_states_found": [{"higher_by_eV": {"HSE06": 0.04}, "net_spin_μB": 0, "structure": "One C lies 0.63 Å outwards and 0.68 Å sideways from a site of S, with 3 H at 1.09 Å and 1 W at 2.31 Å. From it, that site's other neighbours are 2 W at 3.17 Å. One H lies 1.44 Å beyond the sheet's outer plane of atoms, leaning from its nearest atom, with 1 C at 1.09 Å. One H lies 0.79 Å outwards and 0.84 Å sideways from a site of S, with 1 C at 1.09 Å. One H lies 0.79 Å outwards and 0.87 Å sideways from a site of S, with 1 C at 1.09 Å."}, {"higher_by_eV": {"HSE06": 0.15}, "net_spin_μB": 2, "structure": "One C lies 0.48 Å outwards and 0.43 Å sideways from a site of S, with 3 H at 1.09 Å and 1 W at 2.33 Å. From it, that site's other neighbours are 2 W at 3.00 Å. One H lies 0.45 Å outwards and 0.66 Å sideways from a site of S, with 1 C at 1.09 Å. One H lies 1.07 Å outwards and 1.11 Å sideways from a site of S, with 1 C at 1.09 Å. One H lies 1.08 Å outwards and 1.12 Å sideways from a site of S, with 1 C at 1.09 Å."}]}], "lowest_neutral_shapes_of_the_search": [{"method": "r²SCAN+rVV10, roughly, in the small cell", "above_the_lowest_eV": 0.0, "net_spin_μB": 1, "structure": "One C lies 0.21 Å outwards and 0.35 Å sideways from a site of S, with 3 H at 1.09 (×2) and 1.12 Å and 2 W at 2.28 and 2.46 Å. From it, that site's other neighbours are 1 W at 2.93 Å. One H lies 1.00 Å outwards and 1.09 Å sideways from a site of S, with 1 C at 1.09 Å. One H lies 0.28 Å outwards and 0.95 Å sideways from a site of S, with 1 C at 1.12 Å and 1 W at 2.06 Å. One H lies 0.60 Å outwards and 0.82 Å sideways from a site of S, with 1 C at 1.09 Å."}, {"method": "r²SCAN+rVV10, roughly, in the small cell", "above_the_lowest_eV": 0.63, "net_spin_μB": 1, "structure": "One C lies 0.30 Å inwards and 0.14 Å sideways from a site of S, with 2 H at 1.09 and 1.16 Å and 3 W at 2.15 (×2) and 2.30 Å. One H lies 1.10 Å beyond the sheet's outer plane of atoms, leaning from its nearest atom, with 1 S at 1.41 Å. One H lies 0.13 Å outwards and 0.93 Å sideways from a site of S, with 1 C at 1.16 Å and 1 W at 1.89 Å. One H lies 0.71 Å outwards and 0.56 Å sideways from a site of S, with 1 C at 1.09 Å."}, {"method": "r²SCAN+rVV10, roughly, in the small cell", "above_the_lowest_eV": 0.67, "net_spin_μB": 1, "structure": "One C lies 0.31 Å inwards and 0.12 Å sideways from a site of S, with 2 H at 1.10 and 1.16 Å and 3 W at 2.15 (×2) and 2.29 Å. One H lies 0.13 Å outwards and 0.95 Å sideways from a site of S, with 1 C at 1.16 Å and 1 W at 1.89 Å. One H lies 1.13 Å beyond the sheet's outer plane of atoms, leaning from its nearest atom, with 1 S at 1.42 Å. One H lies 0.71 Å outwards and 0.52 Å sideways from a site of S, with 1 C at 1.10 Å."}, {"method": "r²SCAN+rVV10, roughly, in the small cell", "above_the_lowest_eV": 0.67, "net_spin_μB": 1, "structure": "One C lies 0.28 Å inwards and 0.06 Å sideways from a site of S, with 2 H at 1.09 and 1.15 Å and 3 W at 2.17 (×2) and 2.27 Å. One H lies in the sheet's middle plane, in a hollow, with 3 W at 1.83 (×2) and 2.00 Å. One H lies 0.71 Å outwards and 0.51 Å sideways from a site of S, with 1 C at 1.09 Å. One H lies 0.17 Å outwards and 0.99 Å sideways from a site of S, with 1 C at 1.15 Å and 1 W at 1.91 Å."}], "the_same_neutral_atoms_as_another_defect": {"lower_by_eV": {"HSE06": 0.67, "r²SCAN+rVV10": 0.79}, "method": "HSE06", "net_spin_μB": 1, "structure": "One C lies 0.45 Å inwards from a site of S, with 1 H at 1.09 Å and 3 W at 2.11 (×2) and 2.13 Å. One H lies 3.51 Å beyond the sheet's outer plane of atoms, leaning from its nearest atom, with 1 H at 0.75 Å. One H lies 3.16 Å beyond the sheet's outer plane of atoms, leaning from its nearest atom, with 1 H at 0.75 Å. One H lies 0.63 Å outwards and 0.05 Å sideways from a site of S, with 1 C at 1.09 Å. No covalent bond's length joins the H₂ to the sheet."}, "run_times": ["r²SCAN+rVV10 single point in our DFT code (48 atoms): 13 s on 4 vCPUs (AMD EPYC).", "r²SCAN+rVV10 rough relaxations of the search, up to eight in turn, in our DFT code, 16 runs (51 atoms): 70 to 3,307 s each on 4 vCPUs (AMD EPYC, Intel Xeon).", "relaxations with a learned potential, and not DFT (51 atoms): 15 s on one shared H100.", "relaxations with the learned potential PET-MAD, and not DFT (51 atoms): 101 s on 16 vCPUs (Intel Xeon).", "r²SCAN+rVV10 single point in our DFT code, 5 runs (108 to 111 atoms): 25 to 202 s each on 16 vCPUs (AMD EPYC, Intel Xeon).", "r²SCAN+rVV10 relaxation in our DFT code, 13 runs (111 atoms): 80 to 553 s each on 16 vCPUs (AMD EPYC, Intel Xeon, Intel Xeon 6975P-C, Intel Xeon Platinum 8488C).", "HSE06 single point in our DFT code (108 atoms): 15 s on one H200.", "HSE06 relaxation in our DFT code, 10 runs (111 atoms): 286 to 1,287 s each on 16 vCPUs (AMD EPYC, Intel Xeon).", "r²SCAN+rVV10 search for a lower electronic state in our DFT code, 5 runs (111 atoms): 229 to 1,087 s each on 16 vCPUs (AMD EPYC, Intel Xeon).", "HSE06 search for a lower electronic state in our DFT code (111 atoms): 1,939 s on 16 vCPUs (AMD EPYC).", "HSE06 search for a lower electronic state in our DFT code, 4 runs (111 atoms): 42 to 79 s each on one H100.", "screened hybrid single point in our DFT code (108 atoms): 26 s on one H100.", "screened hybrid single point with a search for a lower electronic state in our DFT code, 3 runs (111 atoms): 47 to 109 s each on one H100.", "rev-vdW-DF2 single point in our DFT code (108 atoms): 22 s on 16 vCPUs (AMD EPYC).", "rev-vdW-DF2 relaxation with a search for a lower electronic state in our DFT code, 3 runs (111 atoms): 157 to 200 s each on 16 vCPUs (AMD EPYC, Intel Xeon).", "r²SCAN+rVV10 spin–orbit single point in our DFT code (108 atoms): 12 s on one H200.", "r²SCAN+rVV10 spin–orbit single point with a search for a lower electronic state in our DFT code, 3 runs (111 atoms): 19 to 40 s each on one H100."]}